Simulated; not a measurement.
{"formula": "C4H12Cu3N20", "space_group": "P-1", "property": "band gap", "method": {"name": "HSE06, without phonons or spin–orbit coupling", "program": "dft", "known_error": "In our tests on 44 magnetic insulators of 3d metals, HSE06 missed the measured gap, mostly an edge of absorption, by 0.7 eV on average, and was usually too wide."}, "notes": ["The least direct gap is taken within one spin.", "HSE06's band edges were sought on its k-mesh, at points where the ground state's bands lie at or near their edges, and where its own levels pointed to a narrower gap. So a place that symmetry doesn't fix is usually taken from those bands, and is only rough.", "Coordinates of k are in the reciprocal axes of the conventional cell.", "The remaining notes are on the crystal's structure and ground state.", "r²SCAN makes azides too stable beside N₂. So an azide can seem stable though the real one would release energy by giving off N₂.", "r²SCAN+rVV10 can choose the wrong magnetic order, or give one to a crystal that really has none."], "caution": "The crystal's structure or ground state is in some doubt; see the notes after the results.", "structure": {"cell": {"a": 8.387, "b": 10.342, "c": 11.311, "alpha": 104.28, "beta": 106.37, "gamma": 112.49}, "sites": [["Cu", "2i", 0.0173, 0.3171, 0.2983], ["Cu", "2i", 0.133, 0.4204, 0.0735], ["Cu", "2i", 0.2502, 0.5848, 0.8977], ["C", "2i", 0.0486, 0.0553, 0.3267], ["C", "2i", 0.0816, 0.9202, 0.6119], ["C", "2i", 0.2992, 0.8188, 0.6183], ["C", "2i", 0.3226, 0.975, 0.825], ["N", "2i", 0.0256, 0.4125, 0.8889], ["N", "2i", 0.086, 0.7002, 0.2136], ["N", "2i", 0.114, 0.7403, 0.9447], ["N", "2i", 0.1048, 0.5496, 0.7049], ["N", "2i", 0.1533, 0.503, 0.621], ["N", "2i", 0.1497, 0.1927, 0.3037], ["N", "2i", 0.1961, 0.8034, 0.3115], ["N", "2i", 0.1795, 0.8629, 0.0341], ["N", "2i", 0.1898, 0.8598, 0.6874], ["N", "2i", 0.2, 0.4562, 0.5414], ["N", "2i", 0.2315, 0.4665, 0.27], ["N", "2i", 0.2127, 0.2375, 0.0153], ["N", "2i", 0.2421, 0.9809, 0.1175], ["N", "2i", 0.3256, 0.3475, 0.7904], ["N", "2i", 0.3685, 0.5811, 0.3585], ["N", "2i", 0.362, 0.5993, 0.0875], ["N", "2i", 0.3683, 0.259, 0.0577], ["N", "2i", 0.4789, 0.73, 0.8982], ["N", "2i", 0.4994, 0.6894, 0.4433], ["N", "2i", 0.478, 0.3749, 0.8515], ["H", "2i", -0.0006, 0.8361, 0.5079], ["H", "2i", 0.0308, 0.0435, 0.7691], ["H", "2i", 0.1501, 0.0346, 0.3929], ["H", "2i", 0.1815, 0.0273, 0.613], ["H", "2i", 0.1742, 0.1629, 0.2205], ["H", "2i", 0.2029, 0.7288, 0.5186], ["H", "2i", 0.2446, 1.005, 0.8788], ["H", "2i", 0.2796, 0.263, 0.3832], ["H", "2i", 0.3849, 0.7818, 0.678], ["H", "2i", 0.3941, 0.9181, 0.6071], ["H", "2i", 0.4008, 0.9276, 0.8769], ["H", "2i", 0.4235, 0.0778, 0.8211]], "relaxed_in": "r²SCAN+rVV10", "starting_structure": "a measured one from the Crystallography Open Database"}, "values": {"band_gap_eV": 2.41, "gap_type": "between opposite spins", "valence_top_at": "near k = (−0.46, 0.41, 0.18)", "conduction_bottom_at": "zone-boundary point k = (0.5, 0, −0.5)", "least_direct_gap_eV": 2.54, "least_direct_gap_at": "zone-boundary point k = (0.5, 0, −0.5)", "sizes_of_the_largest_moments_within_atomic_spheres_μB": {"Cu": 0.67}}, "ground_state": {"method": "r²SCAN+rVV10", "program": "dft", "energy_above_hull_meV_per_atom": 399, "band_gap_eV": 0.79, "magnetic_order": "ferromagnetic", "kind_of_order_is_decided_in_this_method": false}, "notes_on_the_results": {"notes": ["The valence top is in the majority spin, and the conduction bottom in the other.", "At their nearest, the two edges' k-points lie 0.29 Å⁻¹ apart.", "The remaining notes are on the crystal's structure and ground state.", "Its volume ends 7% smaller than in the measured structure from which it began. The calculation leaves out thermal and zero-point expansion.", "The magnetic order is undecided, since the lowest states are too close to rank with confidence.", "The gap depends on the order: in r²SCAN+rVV10 and on the same k-points, another state, with opposed spins and no net moment, has a gap that is 0.13 eV wider."]}, "run_times": {"this_property": ["HSE06 single point with band energies (78 atoms, 12 k-points, bands at 8 k-points, spin-polarised): 2.0 min on 32 vCPUs (AMD EPYC)."]}}